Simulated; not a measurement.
{"formula": "Co7Ga3", "space_group": "C2/m", "property": "plasma frequency and Fermi velocity", "method": {"name": "r²SCAN", "program": "The DFT code and BoltzTraP2 26.3.1", "known_error": "In our tests on 28 metals, its plasma frequencies missed the measured ones by 13% in the median and were mostly too high, most of all in the magnets Fe and FeSn, at 1.7 and 2.6 times the measured."}, "notes": ["The sums over the Fermi surface are at 300 K, without spin–orbit coupling. The plasma frequency is Drude's, unscreened. All electrons are taken to have one mean free path λ, which isn't calculated. Correlations that make electrons heavier are left out.", "These are the figures of the magnetic order that is given, and can change much with that order.", "The remaining notes are on the crystal's structure and ground state.", "r²SCAN puts the magnetic metals Cr, Fe and Co too low in energy beside many of their compounds, so one that has been made can seem unstable, most of all where that element is among its competing phases.", "r²SCAN can give a metal moments that are too large, or that the real one lacks, and can choose the wrong order."], "caution": "Some of these results are doubtful; see the notes after them.", "structure": {"cell": {"a": 12.112, "b": 4.021, "c": 4.935, "beta": 105.97}, "sites": [["Co", "2a", 0, 0, 0], ["Co", "4i", 0.2001, 0, 0.8031], ["Co", "4i", 0.4024, 0, 0.6057], ["Co", "4i", 0.4003, 0, 0.1009], ["Ga", "2c", 0, 0, 0.5], ["Ga", "4i", 0.2014, 0, 0.2941]], "relaxed_in": "r²SCAN", "starting_structure": "a calculated one from the Alexandria database"}, "values": {"plasma_frequency_eV": 5.4, "rms_fermi_velocity_1e5_m_per_s": 5.21, "resistivity_times_mean_free_path_1e-16_ohm_m2": 11.9, "lowest_plasma_frequency_eV": 4.98, "highest_plasma_frequency_eV": 5.77, "resistivity_times_mean_free_path_along_best_axis_1e-16_ohm_m2": 9.17, "resistivity_times_mean_free_path_along_worst_axis_1e-16_ohm_m2": 14.8, "spin_polarisation_of_current_percent": 86}, "ground_state": {"method": "r²SCAN", "program": "dft", "energy_above_hull_meV_per_atom": 4, "magnetic_order": "ferromagnetic"}, "notes_on_the_results": {"notes": ["The plasma frequency is 5.77 eV along b, 5.41 at 18° from a and 4.98 at 18° from the normal to the ab plane, with a root mean square of 5.40.", "The resistivity times λ is 9.17 × 10⁻¹⁶ Ω m² along b, 13.0 at 11° from [10−1] and 14.8 at 31° from the normal to the ab plane, with a harmonic mean of 11.9.", "The mean plasma frequency is 5.20 eV for the majority spin and 1.45 eV for the minority spin, which add in squares. In these sums the two spins have 0.16 and 0.32 states per eV and atom, with root-mean-square velocities of 8.67 and 1.72 × 10⁵ m/s. With one relaxation time, the current's spin polarisation is 86%, in favour of the majority spin.", "A check of the slopes at some points suggests that the interpolation makes the plasma frequency about 3% too low."]}, "run_times": {"this_property": ["r²SCAN single point with band energies, 46 runs (10 atoms, 800 k-points, spin-polarised): from 25 s to 63 s (both of those: bands at 486 k-points) on 16 vCPUs (AMD EPYC), summing to 28 min.", "BoltzTraP2, band interpolation and Boltzmann transport, 3 runs (10 atoms): from 30 s (15 bands, 216 irreducible k-points) to 33 s (16 bands, 1,403 irreducible k-points) on 4 vCPUs (AMD EPYC), summing to 94 s.", "BoltzTraP2, band interpolation and Boltzmann transport, 2 runs (10 atoms, 16 bands): 2.5 min (4,172 irreducible k-points) and 12 min (13,120 irreducible k-points) on 32 vCPUs (AMD EPYC).", "Together these used 16 vCPU-hours."]}}